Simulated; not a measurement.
{"formula": "LiCdWF8", "space_group": "I-4", "property": "magnetocrystalline anisotropy and orbital moments", "method": {"name": "r²SCAN with spin–orbit coupling", "program": "dft", "known_error": "Our tests hardly cover such a crystal, and so don't give its error."}, "notes": ["These values belong to the calculated collinear order, which may well not be the real one, and another order would have others.", "With 4d and 5d ions we have set three insulators against measurements, whose sizes are uncertain by a factor of two or three. For SrRu₂O₆ and NaOsO₃ r²SCAN gave the measured easy axis, but a smaller size, by up to about five times, or fifteen with canting left out. For (NH₄)₂ReF₆, with rubidium standing in for its ammonium, it gave about twice the size that a powder's susceptibility suggests, and the other sign.", "The finest k-mesh has 245 points, with a smearing of 0.05 eV.", "The anisotropy is for 0 K, and includes the dipolar energy.", "The remaining notes are on the crystal's structure and ground state.", "The gap in r²SCAN+U may be too narrow, but a U on Mo or W can also open a gap in a crystal that is really a metal.", "The magnetic orders were compared without spin–orbit coupling, which is strong on W, and can change which is lowest.", "r²SCAN+U can choose the wrong magnetic order, or give one to a crystal that really has none.", "A U can give moments to a compound with one d electron that really has none, as it does the metal SrVO₃, and VO₂, whose ions really pair."], "caution": "Some of these results are doubtful; see the notes after them.", "values": {"spin_magnetisation_T": 0.09}, "structure": {"cell": {"a": 5.069, "c": 10.22}, "sites": [["Li", "2a", 0, 0, 0], ["Cd", "2c", 0, 0.5, 0.25], ["W", "2b", 0, 0, 0.5], ["F", "8g", 0.1416, 0.1922, 0.652], ["F", "8g", 0.189, 0.7144, 0.0698]], "relaxed_in": "r²SCAN+U (U = 3 eV on W)", "starting_structure": "a calculated one, made by putting other elements into a structure from the Materials Project or the Crystallography Open Database and relaxing it with the learned potential PET-OMat"}, "ground_state": {"method": "r²SCAN+U", "program": "dft", "energy_above_hull_meV_per_atom": 19, "magnetic_order": "ferromagnetic", "kind_of_order_is_decided_in_this_method": false}, "notes_on_the_results": {"notes": ["These values may be far off, even in sign, since it is an insulator whose W has 1 of one spin's d orbitals, and none of the other's, over 80% full.", "The anisotropy is from self-consistent runs with spin–orbit coupling, since second variation fails for it. In r²SCAN, without the coupling, the spin moments within atomic spheres are W 0.49 μB. This calculation leaves out the U, so its moments and gap differ from the ground state's. Without spin–orbit coupling, and on a rough k-mesh, the gap is about 1.9 eV. With the coupling, the narrowest in the self-consistent runs is 1.79 eV.", "The spins come out lying in the plane at right angles to c. Along c they cost 0.63 meV per magnetic atom more, so K = −0.77 MJ/m³.", "No orbital moments are given, since they come from second variation, which fails for this crystal.", "The anisotropy field 2|K|/M would be 21.8 T, but no field, magnetic hardness or energy product is given as a value where μ₀M is under 0.2 T.", "The remaining notes are on the crystal's structure and ground state.", "The magnetic order is undecided, since the lowest states are too close to rank with confidence.", "The gap depends on the order: in r²SCAN+U and on the same k-points, another state, with opposed spins and no net moment, has a gap that is 0.12 eV wider."]}, "run_times": {"this_property": ["r²SCAN single point with force-theorem magnetic anisotropy, stopped by an error (11 atoms, 75 k-points, spin-polarised): 13 s on 16 vCPUs (Intel Xeon).", "r²SCAN single point (11 atoms, 75 k-points, spin-polarised): 12 s on 4 vCPUs (AMD EPYC).", "pymatgen, Ewald sums of magnetic dipoles: 1 s on 4 vCPUs (Intel Xeon).", "r²SCAN+SOC single point, 3 runs (11 atoms, 75 k-points): 47 to 97 s each on 4 vCPUs (AMD EPYC), summing to 4.0 min.", "r²SCAN+SOC single point, 3 runs (11 atoms, 245 k-points): 47 s to 2.1 min each on 16 vCPUs, summing to 3.8 min.", "Together these used 81 vCPU-minutes."]}}